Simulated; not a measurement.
{"formula": "AgHg2AlS4", "space_group": "I-42m", "property": "point defect", "of": {"defect": "Hg on Al's site"}, "method": {"name": "HSE06 supercell at one k-point, with the atoms held where r²SCAN left them after a search in PBEsol, and corrected for its size", "program": "VASP 6.6.1, with our DFT code for the band gap and the permittivities, and pydefect 0.10.1 for the correction", "known_error": "This sort of defect wasn't checked systematically, but donors' levels deeper than 0.1 eV were 0.3 eV from measured ones on average, and anion vacancies' 0.5 eV."}, "notes": ["Charges from +3 to −1 were calculated, in a supercell of 48 atoms whose images lie 10.8 Å apart. There, at one mean-value k-point, away from Γ, VASP relaxed 18 defect structures with PBEsol, and then, with r²SCAN, the best at each charge that the defect held. A relaxation stops, often at its first step in the second functional, once it is predicted to gain under 4 meV more in the first or 8 meV in the second, and that gain is counted. One that runs out of steps may have up to 50 meV left. The size correction (after Kumagai and Oba) uses a static permittivity of 12.3 to 17.8 by axis.", "This Hg has no valence electron left to give once the defect's charge is −1, so at +1 the further holes are on the host's atoms. Only the nearest neighbours are listed, so longer bonds may be left out.", "The remaining notes are on the crystal's structure and ground state.", "r²SCAN puts Cu's and Ag's filled d levels too high, so such a compound's gap is typically 0.6 to 1.1 eV too narrow, and can close."], "values": {"host_band_gap_eV": 1.57, "stable_charges": [1, -1], "transition_levels": [{"charges": "+1/-1", "above_valence_band_eV": 0.52, "below_conduction_band_eV": 1.04}]}, "structure": {"cell": {"a": 5.837, "c": 11.056}, "sites": [["Ag", "2a", 0, 0, 0], ["Hg", "4d", 0, 0.5, 0.25], ["Al", "2b", 0, 0, 0.5], ["S", "8i", 0.2283, 0.2283, 0.3865]], "relaxed_in": "r²SCAN", "starting_structure": "a calculated one, made by putting other elements into a structure from the Materials Project or the Crystallography Open Database and relaxing it with the learned potential PET-OMat"}, "ground_state": {"method": "r²SCAN", "program": "our DFT code", "energy_above_hull_meV_per_atom": 22, "magnetic_order": "none"}, "notes_on_the_results": {"notes": ["VASP then ran HSE06 on three of the defect's structures and on the perfect cell, with the atoms held. Those are the states that were stable in r²SCAN or might become so, and the hybrid hasn't tested any other charge. The valence-band top is the perfect cell's highest level, moved by r²SCAN's step from its k-point to the true top, and the gap of 1.6 eV is HSE06's by our DFT code. These values leave out spin–orbit coupling, which narrows the ground state's gap by 0.03 eV.", "As the Fermi level rises through the gap, the defect's charge goes from +1 to −1. (+1/−1) lies 0.52 eV above the valence-band top and 1.04 eV below the conduction-band bottom. It takes more than one electron at once (negative U), and there the charge 0 lies 0.14 eV higher.", "Counting from the valence-band top, the study from r²SCAN's energies, in the same gap, has (+1/0) at 0.36 eV; (0/−1) at 0.68 eV.", "At a charge of −1, it has 4 S at 2.54 Å, where Al had 4 S at 2.26 Å. At a charge of +1, it has 3 S at 2.37 to 2.84 Å, where Al had 4 S at 2.26 Å (of which 1 S is now 2.98 Å away), and lies 1.3 Å off the site, and one S atom has moved 0.9 Å off its site, and two S have formed a bond of 2.10 Å."]}, "run_times": {"this_property": ["Our DFT code, HSE06 single point with band energies (8 atoms, 75 k-points, bands at 2 k-points): 39 s on 16 vCPUs (AMD EPYC).", "Our DFT code, r²SCAN single point with band energies (8 atoms, 5×5×5 k-mesh, bands at 4 k-points): 10 s on 4 vCPUs (AMD EPYC).", "Our DFT code, r²SCAN DFPT Γ-point phonons, permittivity and Born charges with their ground state (8 atoms, 147 k-points, 8×8×8 k-mesh for the density and further k-points of its own for the field's response): 38 s on 16 vCPUs (AMD EPYC).", "Our DFT code, r²SCAN DFPT Γ-point phonons with their ground state (8 atoms, 432 k-points): 45 s on 16 vCPUs (AMD EPYC).", "pydefect, finite-size charge corrections, 21 runs: 2 to 4 s each on 4 vCPUs, summing to 47 s.", "Its runs, timed or not, include those on the perfect crystal, and the semilocal search for the defect's structures."]}}